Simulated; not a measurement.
{"formula": "K5Pa3Te8", "space_group": "R-3m", "property": "Bader charges", "method": {"name": "r²SCAN+rVV10, with Bader's analysis of the density", "program": "our DFT code", "known_error": "In our tests on over 100 crystals, our DFT code's and VASP's mean charges of an element differed by 0.01 e in the median, and by about 0.3 e at most, in perchlorates, where our DFT code's match a calculation with all the electrons."}, "notes": ["Sites are numbered by element in the order of the structure's list, and are given only where an element's atoms differ by 0.05 e or more.", "A Bader charge is not an oxidation state: in a salt it's usually smaller, and in an alloy it also counts how the atoms share the space.", "Our own script averages the atoms' charges, and gives any maximum of the density on a bond between two like atoms of a non-metal or metalloid to those atoms.", "The values leave out spin–orbit coupling.", "The remaining notes are on the crystal's structure and ground state.", "Few compounds of Pa have been made, so a missing competing phase is likelier than usual.", "A partly filled 5f shell has several states in r²SCAN, and a calculation can end in one that is up to 0.1 eV per atom above the lowest, with another gap and another ranking of the magnetic orders.", "r²SCAN+rVV10 can choose the wrong magnetic order, or give one to a crystal that really has none."], "caution": "The crystal's structure or ground state is in some doubt; see the notes after the results.", "structure": {"cell": {"a": 9.246, "c": 24.185}, "sites": [["K", "3a", 0, 0, 0], ["K", "3b", 0, 0, 0.5], ["K", "9d", 0.5, 0, 0.5], ["Pa", "9e", 0.5, 0, 0], ["Te", "6c", 0, 0, 0.2614], ["Te", "18h", 0.1561, 0.8439, 0.5946]], "relaxed_in": "r²SCAN+rVV10", "starting_structure": "a calculated one from the Alexandria database"}, "values": {"mean_charges_e": {"K": 0.79, "Pa": 1.89, "Te": -1.2}, "charges_of_unlike_sites_e": {"K1": 0.76, "K2": 0.77, "K3": 0.8}, "mean_basin_volumes_Å3": {"K": 22.1, "Pa": 24.5, "Te": 51.6}}, "ground_state": {"method": "r²SCAN+rVV10", "program": "our DFT code", "energy_above_hull_meV_per_atom": 33, "magnetic_order": "antiferromagnetic"}, "notes_on_the_results": {"notes": ["The remaining notes are on the crystal's structure and ground state.", "The ground state's moments on protactinium are the spins alone, without the orbital moments that spin–orbit coupling brings. The real moments on protactinium, and their order, may be quite different, or they may vanish.", "In its magnetic order, a distortion strains the crystal by up to 0.4% and shifts atoms by up to 0.04 Å, which is averaged out in the structure that is given.", "The ground state's band edges weren't searched for again with spin–orbit coupling, so its gap with that may be too wide.", "In r²SCAN+rVV10, a gap as narrow as this crystal's is often half the real one, or less."]}, "run_times": {"this_property": ["Our DFT code, r²SCAN+rVV10 single point with Bader charges (32 atoms, 100 k-points, spin-polarised): 37 min on 32 vCPUs (Intel Xeon)."]}}